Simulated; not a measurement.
{"title": "First ligand exchange, on amorphous Al₂O₃ with 7.2 OH per nm²: SiMe₃(NMe₂) binds at O–H and loses NMe₂ as HNMe₂", "sort": "first ligand exchange", "process": "Steps of this sort occur in an inhibitor's adsorption for area-selective deposition. These molecules and this surface are one of many combinations that were calculated for comparison, and need not be a working process.", "equation": "O–H* + SiMe₃(NMe₂) → O–SiMe₃* + HNMe₂", "notation": "A star marks what is bound to the surface. Me is methyl and NMe₂ is dimethylamido.", "surface": "amorphous Al₂O₃ with 7.2 OH per nm²", "molecules": ["SiMe₃(NMe₂), (dimethylamino)trimethylsilane (DMATMS)", "HNMe₂, dimethylamine"], "series": [{"series": "on several surfaces: SiMe₃(NMe₂) binds at X–H and loses NMe₂ as HNMe₂", "what_changes": "the surface", "here": "amorphous Al₂O₃ with 7.2 OH per nm²"}], "method": {"slab": "The slab was cut from a glass that the learned potential PET-MAD-S 1.6 quenched from the melt, and that r²SCAN+rVV10 relaxed to zero stress. Its lower part is held, and carries three split water molecules. That potential placed the water, and annealed the slab, and r²SCAN+rVV10 then chose among several forms. This is one patch of 1.1 nm² of one glass, whose sites differ from each other and from other patches'. For this record DFT relaxed all but the 52 held atoms of the slab's 111 (Al₃₆H₁₄O₆₁), in a periodic cell of 10.36 by 10.70 Å at 90° (1.11 nm²) that is 30 Å high.", "dft": "Plane-wave PAW DFT in our DFT code, with a cutoff of 540 eV (around which the plane waves fade out), the Γ point alone, Gaussian smearing of 0.01 eV and a dipole correction. Each gas is one molecule in a box, at the same cutoff. Structures were converged on r²SCAN+rVV10's own forces, to 0.03 eV/Å unless a doubt says otherwise, by our optimiser, in which a learned potential only chooses the next point. Each energy is then a single point with a search for lower electronic states, magnetic ones included. The values in HSE06-D3(BJ), rev-vdW-DF2, RPBE and ωB97M-V are such single points on r²SCAN+rVV10's structures, and not those methods' own minima or saddles. RPBE has no dispersion term, so can put a state that dispersion binds, as it does a large adsorbed molecule, far too high.", "search": "Paths were searched with the potential PET-MAD (PET-MAD-S 1.6, learned from r²SCAN without spin), with D3(BJ) added. From 11 choices of reacting atoms it relaxed 200 poses with the bonds half made, tried to climb from 32 of them to saddles, and drove the bonds from 20 other starts, and found 28 paths, repeats included. The choices were of these sorts: at an OH bonded to one Al, with that group's own hydrogen; at an OH bonded to two Al, with that group's own hydrogen; at an OH bonded to two Al, with the proton of a neighbour, an OH bonded to one Al; at an OH bonded to two Al, with the proton of a neighbour, an OH bonded to two Al; at an OH bonded to one Al, with the proton of a neighbour, an OH bonded to two Al. A second learned potential made 166 further searches for saddles and relaxed 200 poses of the adsorbed gas. The path that is given began as the second potential's proposal. 7 of the lowest paths were then tried in DFT. The record gives one that runs downhill from the gas if there is one, and otherwise the lowest, preferring those without side reactions. Each saddle has a negative curvature in DFT, and was followed down on both sides. A lower path, or another reaction altogether, may exist. Any barrier between the gas and the path's start wasn't searched for in DFT.", "zero_point_terms": "They are harmonic, from the vibrations of 11 atoms at and around the reacting bonds, with all the others held. Each is for r²SCAN+rVV10's own states, and needn't suit a method whose value is between others. None is given for a value whose free molecule isn't wholly among those atoms.", "warnings": "The optimiser's points go through the program's interface for dynamics, which can warn of a trajectory's energy whenever the search jumps to an unrelated structure. A real change of electronic state at a given structure shows against its single point, and is then listed as a doubt."}, "known_errors": ["This sort of step missed our check against measurements. Against 4 measured apparent activation energies, of silanes with silica's OH and of water with Al–CH₃, with zero-point terms added, r²SCAN+rVV10 was off by 0.27 eV on average (31% of their mean size), and too low in 2. On the same structures the error was 0.26 eV (30%) in HSE06-D3(BJ), 0.28 eV (33%) in rev-vdW-DF2, 0.48 eV (56%) in RPBE. Of 5 differences over 0.3 eV between those cases, r²SCAN+rVV10 had the right sign in 3, and was off by 0.45 eV (55%) on average. One reference was measured in supercritical CO₂, and one is our slope through two measured rates. No barrier of a metal precursor, or on a nitride, was checked. As a rough test of energies, one molecule's ligand exchanges in r²SCAN+rVV10 released this share of a whole cycle's measured heat, which includes the film's condensation: 72% for Al₂O₃.", "In 97 random steps of this kind, searched with one potential, a second search with twice the tries found a path more than 0.1 eV lower, or one with no barrier, in 16, where barriers averaged 0.9 eV. Three slower ones hadn't ended, and neither search can find a mechanism that wasn't among its routes.", "On our structures, mostly of non-metals, VASP's single points repeated 133 of r²SCAN+rVV10's barriers to 0.008 eV on average (1% of their mean size), and 159 reaction energies to 0.012 eV (1%). A finer k-mesh moved such values by under 0.01 eV on average (under 1%), and by 0.17 eV at most.", "Energies are electronic ones, extrapolated to no smearing, with no zero-point, thermal or entropy terms and no spin–orbit coupling. They hold for this slab and coverage, and the slab's size wasn't varied for this case."], "doubts": ["Some of these results are doubtful; see the notes after them."], "reacting_bonds": {"site_and_mechanism": "at an OH bonded to two Al, with that group's own hydrogen", "bonds_to_form": ["H101–N126", "Si112–O100"], "bonds_to_break": ["O100–H101"], "bonds_free_to_break_or_stay": ["Si112–N126"]}, "outcome": "Two saddles were found on the path.", "values": [{"quantity": "barrier", "definition": "The energy of saddle 1 less that of the adsorbed complex. It's the path's largest rise from a minimum to a later saddle. The path itself starts 0.11 eV above the latter, and no barrier between those two was calculated. In rev-vdW-DF2, RPBE and ωB97M-V, another of the path's saddles or minima gives a larger value, which is the one given.", "eV": {"r²SCAN+rVV10": 0.77, "HSE06-D3(BJ)": 0.77, "rev-vdW-DF2": 0.72, "RPBE": 0.41, "ωB97M-V": 0.91}, "agreement": "The slab's 4 methods with dispersion span 0.19 eV, or 25% of r²SCAN+rVV10's value.", "zero_point_term_to_add_eV": {"r²SCAN+rVV10": 0.04}}, {"quantity": "saddle's energy from the gas", "definition": "The energy of saddle 1 less that of the reactants apart. It's negative where the saddle lies below the gas's level. In rev-vdW-DF2, RPBE and ωB97M-V, another of the path's saddles or minima gives a larger value, which is the one given.", "eV": {"r²SCAN+rVV10": -0.39, "HSE06-D3(BJ)": -0.37, "rev-vdW-DF2": -0.29, "RPBE": 0.88, "ωB97M-V": -0.39}, "agreement": "The slab's 4 methods with dispersion agree on the sign, and span 0.10 eV, or 26% of r²SCAN+rVV10's value. RPBE, without dispersion, has the opposite sign to r²SCAN+rVV10."}, {"quantity": "reverse barrier", "definition": "The energy of saddle 1 less that of the path's end. It's the largest such rise on the way back from the path's end. In rev-vdW-DF2, RPBE and ωB97M-V, another of the path's saddles or minima gives a larger value, which is the one given.", "eV": {"r²SCAN+rVV10": 1.3, "HSE06-D3(BJ)": 1.39, "rev-vdW-DF2": 1.29, "RPBE": 1.39, "ωB97M-V": 1.31}, "agreement": "The slab's 4 methods with dispersion span 0.10 eV, or 8% of r²SCAN+rVV10's value.", "zero_point_term_to_add_eV": {"r²SCAN+rVV10": -0.02}}, {"quantity": "largest rise", "definition": "Each method's own largest rise from one state to a later one, between the reactants and the products, among the states that it calculated. In r²SCAN+rVV10 it's from the adsorbed complex to saddle 1.", "eV": {"r²SCAN+rVV10": 0.77, "HSE06-D3(BJ)": 0.77, "rev-vdW-DF2": 0.72, "RPBE": 0.88, "ωB97M-V": 0.91}, "agreement": "The slab's 4 methods with dispersion span 0.19 eV, or 25% of r²SCAN+rVV10's value.", "zero_point_term_to_add_eV": {"r²SCAN+rVV10": 0.04}}, {"quantity": "adsorption energy", "definition": "The energy of the adsorbed complex less that of the reactants apart. It's negative where the gas binds, before it reacts. Only places near the reacting sites were searched.", "eV": {"r²SCAN+rVV10": -1.16, "HSE06-D3(BJ)": -1.14, "rev-vdW-DF2": -1.01, "RPBE": 0.48, "ωB97M-V": -1.3}, "agreement": "The slab's 4 methods with dispersion agree on the sign, and span 0.29 eV, or 25% of r²SCAN+rVV10's value. RPBE, without dispersion, has the opposite sign to r²SCAN+rVV10."}, {"quantity": "reaction energy", "definition": "The energy of the products apart less that of the reactants apart. It's negative where the step releases energy. The surface after was relaxed from this path's end, and may not be in its lowest form.", "eV": {"r²SCAN+rVV10": -1.03, "HSE06-D3(BJ)": -1.11, "rev-vdW-DF2": -0.95, "RPBE": -0.51, "ωB97M-V": -1.07}, "agreement": "The slab's 4 methods with dispersion agree on the sign, and span 0.16 eV, or 16% of r²SCAN+rVV10's value. RPBE, without dispersion, has the same sign as r²SCAN+rVV10."}, {"quantity": "reaction energy to the lowest product found", "definition": "The same equation's energy, to the lowest product of a separate search over sites and conformers, which a learned potential proposed and DFT relaxed. No path to that product was calculated. This case's series take this value. Its route or site, before it relaxed: at an OH bonded to one Al, with that group's own hydrogen. In it O106 is bonded to Si112 and Al75; Si112 is bonded to O106, C117, C121 and C113.", "eV": {"r²SCAN+rVV10": -1.09, "HSE06-D3(BJ)": -1.18, "rev-vdW-DF2": -1.0, "RPBE": -0.68, "ωB97M-V": -1.11}, "agreement": "The slab's 4 methods with dispersion agree on the sign, and span 0.18 eV, or 17% of r²SCAN+rVV10's value. RPBE, without dispersion, has the same sign as r²SCAN+rVV10."}, {"quantity": "reaction energy before anything leaves", "definition": "The energy of the path's end less that of the reactants apart.", "eV": {"r²SCAN+rVV10": -1.7, "HSE06-D3(BJ)": -1.76, "rev-vdW-DF2": -1.58, "RPBE": -0.51, "ωB97M-V": -1.7}, "agreement": "The slab's 4 methods with dispersion agree on the sign, and span 0.18 eV, or 11% of r²SCAN+rVV10's value. RPBE, without dispersion, has the same sign as r²SCAN+rVV10."}, {"quantity": "desorption energy of what leaves", "definition": "The energy of the products apart less that of the path's end. It includes the surface's relaxation afterwards, and no barrier to it was searched for.", "eV": {"r²SCAN+rVV10": 0.66, "HSE06-D3(BJ)": 0.65, "rev-vdW-DF2": 0.63, "RPBE": 0.0, "ωB97M-V": 0.64}, "agreement": "The slab's 4 methods with dispersion agree on the sign, and span 0.03 eV, or 5% of r²SCAN+rVV10's value."}], "notes": ["The first search's path had its top at -0.39 eV from the reactants apart in r²SCAN+rVV10, and a saddle at which none of the step's bonds was clearly changing. So the search was repeated from another seed. That gave a path whose saddles and end reach -0.43 eV, and whose last energy, with any further reactions, is -1.03 eV. It was less sound or not clearly better, so this record gives the first. The first's last energy is -1.03 eV.", "No rate is given, since the barrier or the vibrations that were calculated don't support one."], "states": {"about": "All of these are r²SCAN+rVV10's, unless a key names another method. An atom's number is its place in the cell, and a bonded neighbour is any atom within about 1.3 times the sum of the covalent radii, which at a saddle can be a mere contact. Energies count from the surface before the step, with any arriving gas far away. An imaginary wavenumber is from DFT's curvature along a direction that the optimiser's model gave, so its size is a lower limit. Stiff vibrations are the harmonic ones above 1300 cm⁻¹, of the atoms around the reacting bonds alone. A slab's gap and edges are those of the whole thin slab at its k-points, surface states and underside included, so they aren't the material's own. Where a molecule has no bound empty level, its LUMO is a state of its box. The dipole is the whole cell's, and is positive where its positive end is on top.", "in_order": [{"state": "the surface before the step", "is": "a minimum", "lengths_Å": {"O100–H101": 0.96}, "stiff_vibrations_per_cm": [3899], "bonded_neighbours_Å": {"O100": "H101 0.96, Al84 1.83, Al75 1.90", "H101": "O100 0.96"}, "bader_charges_e": {"O100": -1.48, "H101": 0.61}, "gap_eV": {"r²SCAN+rVV10": 4.59, "HSE06-D3(BJ)": 5.68}, "band_edges_from_the_vacuum_eV": {"r²SCAN+rVV10": {"highest_filled": -6.72, "lowest_empty": -2.14}, "HSE06-D3(BJ)": {"highest_filled": -7.6, "lowest_empty": -1.92}}, "dipole_e_Å": -0.24}, {"state": "the arriving gas", "is": "a molecule of SiC₅H₁₅N", "lengths_Å": {"Si112–N126": 1.73}, "bonded_neighbours_Å": {"Si112": "N126 1.73, C117 1.87, C113 1.87, C121 1.88", "N126": "C127 1.45, C125 1.45, Si112 1.73"}, "bader_charges_e": {"Si112": 3.02, "N126": -1.51}, "homo_lumo_gap_eV": {"r²SCAN+rVV10": 4.76, "HSE06-D3(BJ)": 5.13}}, {"state": "the adsorbed complex", "is": "a minimum off the path, the lowest that was found with the gas whole, which may lie at another site", "energy_eV": -1.16, "lengths_Å": {"Si112–N126": 1.84, "N126–Al89": 2.12, "C125–Al89": 2.93}, "stiff_vibrations_per_cm": [3894], "bonded_neighbours_Å": {"Al89": "O90 1.83, O71 1.86, O81 1.89, O78 1.98, O56 2.37, N126 2.12", "Si112": "N126 1.84, C121 1.85, C113 1.86, C117 1.87", "C125": "H128 1.09, H129 1.09, H130 1.09, N126 1.50", "N126": "C127 1.49, C125 1.50, Si112 1.84, Al89 2.12"}, "bader_charges_e": {"Al89": 2.59, "Si112": 2.98, "C125": 0.32, "N126": -1.53, "sum over the atoms from the gas": 0.02}, "gap_eV": {"r²SCAN+rVV10": 4.66, "HSE06-D3(BJ)": 5.72}, "dipole_e_Å": 0.24, "other_bonds_since_the_reactants": "Al89–N126 formed, and O56–Al89 parted"}, {"state": "the path's start", "is": "a minimum", "energy_eV": -1.05, "lengths_Å": {"H101–N126": 1.7, "Si112–O100": 4.03, "O100–H101": 1.01, "Si112–N126": 1.78}}, {"state": "saddle 1", "is": "a saddle", "energy_eV": -0.39, "lengths_Å": {"H101–N126": 1.04, "Si112–O100": 2.72, "O100–H101": 1.97, "Si112–N126": 1.88}, "angles_deg": {"O100–H101–N126": 125, "Si112–N126–H101": 103, "H101–O100–Si112": 57, "N126–Si112–O100": 69}, "imaginary_wavenumber_per_cm": 67, "stiff_vibrations_per_cm": [1476, 3156], "bonded_neighbours_Å": {"O100": "Al84 1.76, Al75 1.78", "H101": "N126 1.04", "Si112": "C121 1.86, C113 1.86, C117 1.88, N126 1.88", "N126": "H101 1.04, C125 1.48, C127 1.48, Si112 1.88"}, "bader_charges_e": {"O100": -1.66, "H101": 0.5, "Si112": 2.97, "N126": -1.35}, "gap_eV": {"r²SCAN+rVV10": 4.61, "HSE06-D3(BJ)": 5.52}, "dipole_e_Å": 0.69}, {"state": "intermediate 1", "is": "a minimum", "energy_eV": -0.45, "lengths_Å": {"H101–N126": 1.04, "Si112–O100": 2.0, "O100–H101": 2.26, "Si112–N126": 1.94}}, {"state": "saddle 2", "is": "a saddle", "energy_eV": -0.39, "lengths_Å": {"H101–N126": 1.03, "Si112–O100": 1.86, "O100–H101": 2.3, "Si112–N126": 2.07}, "angles_deg": {"O100–H101–N126": 93, "Si112–N126–H101": 107, "H101–O100–Si112": 75, "N126–Si112–O100": 81}, "imaginary_wavenumber_per_cm": 54, "stiff_vibrations_per_cm": [1396, 1507, 3163], "bonded_neighbours_Å": {"O100": "Al84 1.82, Al75 1.87, Si112 1.86", "H101": "N126 1.03", "Si112": "O100 1.86, C121 1.88, C113 1.91, C117 1.94, N126 2.07", "N126": "H101 1.03, C125 1.47, C127 1.48, Si112 2.07"}, "bader_charges_e": {"O100": -1.7, "H101": 0.48, "Si112": 3.01, "N126": -1.24}, "gap_eV": {"r²SCAN+rVV10": 3.86, "HSE06-D3(BJ)": 4.67}, "dipole_e_Å": 0.05}, {"state": "the path's end", "is": "a minimum", "energy_eV": -1.7, "lengths_Å": {"H101–N126": 1.02, "Si112–O100": 1.69, "O100–H101": 3.15, "Si112–N126": 3.97}, "stiff_vibrations_per_cm": [1511, 3382], "bonded_neighbours_Å": {"O100": "Si112 1.69, Al84 1.86, Al75 1.90", "H101": "N126 1.02", "Si112": "O100 1.69, C113 1.86, C117 1.86, C121 1.86", "N126": "H101 1.02, C125 1.46, C127 1.46"}, "bader_charges_e": {"O100": -1.72, "H101": 0.42, "Si112": 3.04, "N126": -1.09}, "gap_eV": {"r²SCAN+rVV10": 3.78, "HSE06-D3(BJ)": 4.72}, "dipole_e_Å": -0.05}, {"state": "the surface after the step", "is": "a minimum", "lengths_Å": {"Si112–O100": 1.68}, "bonded_neighbours_Å": {"O100": "Si112 1.68, Al84 1.83, Al75 1.91", "Si112": "O100 1.68, C121 1.86, C117 1.86, C113 1.86"}, "bader_charges_e": {"O100": -1.72, "Si112": 3.04}, "gap_eV": {"r²SCAN+rVV10": 4.64, "HSE06-D3(BJ)": 5.72}, "band_edges_from_the_vacuum_eV": {"r²SCAN+rVV10": {"highest_filled": -6.64, "lowest_empty": -2.0}, "HSE06-D3(BJ)": {"highest_filled": -7.5, "lowest_empty": -1.78}}, "dipole_e_Å": -0.16}, {"state": "the leaving gas", "is": "a molecule of C₂H₇N", "lengths_Å": {"H101–N126": 1.01}, "stiff_vibrations_per_cm": [1478, 3515], "bonded_neighbours_Å": {"H101": "N126 1.01", "N126": "H101 1.01, C127 1.45, C125 1.45"}, "bader_charges_e": {"H101": 0.34, "N126": -1.03}, "homo_lumo_gap_eV": {"r²SCAN+rVV10": 5.15, "HSE06-D3(BJ)": 5.59}}]}, "structures": {"about": "Positions in Å of the reacting groups and the atoms that hold them, with the vacuum along +z. The slab is periodic in its plane, so two bonded atoms may be printed a cell apart. The minima and saddles are r²SCAN+rVV10's.", "the path's start": "Al75 9.07 2.50 15.90; Al84 8.08 -0.02 15.67; O100 7.53 1.56 16.35; H101 6.82 1.74 17.05; Si112 4.26 2.46 18.52; C113 3.18 1.41 17.44; H114 2.16 1.81 17.42; H115 3.56 1.44 16.41; H116 3.11 0.37 17.76; C117 3.62 2.43 20.28; H118 2.60 2.83 20.31; H119 4.23 3.03 20.96; H120 3.58 1.41 20.68; C121 4.33 4.21 17.90; H122 4.88 4.27 16.96; H123 4.79 4.90 18.61; H124 3.31 4.56 17.70; C125 6.90 2.60 19.24; N126 5.92 1.81 18.49; C127 6.02 0.39 18.87; H128 6.84 3.65 18.95; H129 7.92 2.25 19.01; H130 6.75 2.53 20.33; H131 5.33 -0.21 18.29; H132 5.81 0.23 19.94; H133 7.03 0.02 18.67", "saddle 1": "Al75 8.96 2.48 15.93; Al84 8.04 0.06 15.72; O100 7.57 1.55 16.53; H101 8.41 1.74 18.30; Si112 6.14 2.05 18.79; C113 5.20 0.72 17.90; H114 4.27 0.48 18.41; H115 4.99 1.10 16.90; H116 5.77 -0.21 17.78; C117 5.40 2.19 20.51; H118 4.33 2.42 20.39; H119 5.83 2.99 21.12; H120 5.45 1.26 21.08; C121 6.19 3.75 18.04; H122 7.22 4.07 17.87; H123 5.70 4.48 18.67; H124 5.71 3.73 17.06; C125 8.54 2.53 20.18; N126 7.92 1.61 19.21; C127 8.12 0.20 19.62; H128 8.32 3.56 19.90; H129 9.62 2.38 20.15; H130 8.16 2.33 21.18; H131 7.85 -0.46 18.79; H132 7.51 -0.01 20.50; H133 9.17 0.05 19.86", "saddle 2": "Al75 9.16 2.50 15.91; Al84 8.10 0.02 15.79; O100 7.84 1.52 16.79; H101 9.42 1.93 18.40; Si112 6.86 1.80 18.34; C113 5.47 0.74 17.57; H114 4.58 0.70 18.20; H115 5.20 1.15 16.60; H116 5.80 -0.30 17.43; C117 6.20 1.43 20.12; H118 5.18 1.81 20.14; H119 6.72 1.86 20.98; H120 6.11 0.35 20.30; C121 6.60 3.65 18.11; H122 7.53 4.17 17.87; H123 6.17 4.12 19.00; H124 5.92 3.81 17.27; C125 9.07 2.81 20.15; N126 8.75 1.75 19.17; C127 9.07 0.43 19.73; H128 8.84 3.78 19.71; H129 10.14 2.78 20.38; H130 8.50 2.68 21.06; H131 8.76 -0.35 19.03; H132 8.54 0.29 20.67; H133 10.15 0.34 19.91", "the path's end": "Al75 9.12 2.49 15.88; Al84 8.12 -0.06 15.70; O100 7.63 1.51 16.55; H101 10.06 0.93 18.47; Si112 6.67 1.73 17.92; C113 5.06 2.58 17.52; H114 4.58 2.85 18.46; H115 5.19 3.49 16.93; H116 4.37 1.93 16.97; C117 6.30 0.05 18.63; H118 5.63 0.15 19.49; H119 7.20 -0.48 18.95; H120 5.79 -0.59 17.90; C121 7.60 2.81 19.12; H122 8.55 2.39 19.43; H123 6.99 2.98 20.01; H124 7.81 3.79 18.68; C125 9.97 -0.23 20.16; N126 10.12 -0.06 18.72; C127 11.41 -0.54 18.24; H128 9.01 0.18 20.48; H129 10.77 0.24 20.74; H130 9.97 -1.30 20.40; H131 11.52 -0.29 17.19; H132 11.47 -1.63 18.34; H133 12.27 -0.12 18.78"}, "notes_on_the_results": {"doubts": ["At saddle 1 none of the step's own bonds is clearly forming or breaking: each is either well beyond a bond's length or little changed by the unstable mode, in which H101 moves most. So it's either a very loose saddle or that of another motion on the way, such as a group's turning. Values that rest on it are this path's, and a better path may lie lower.", "In the adsorbed complex, from which the barrier counts, the gas is bonded to Al89 and not to the reacting site. It binds there by 1.16 eV in r²SCAN+rVV10, so much of that value may be its release, and not the reaction's own barrier."]}, "run_times": ["search for the step's paths with the learned potential PET-MAD and D3(BJ), 2 runs (133 atoms): 8,143 to 9,720 s each on 16 vCPUs (AMD EPYC, Intel Xeon).", "first guesses at the step's saddles with the learned potential PET-MAD and D3(BJ), 2 runs (133 atoms): 633 to 671 s each on 16 vCPUs (AMD EPYC, Intel Xeon).", "searches for saddles and their ends with a learned potential, and not DFT, 6 runs (133 atoms): 22 to 301 s each on one shared H100.", "turning groups about their bonds, with no energies, 2 runs: 2 to 4 s each on 4 vCPUs (AMD EPYC).", "relaxations with a learned potential, and not DFT, 3 runs (123 to 133 atoms): 38 to 45 s each on one shared H100.", "checks of the proposed structures with the learned potential PET-MAD and D3(BJ), 3 runs (133 atoms): 67 to 293 s each on 8 vCPUs (AMD EPYC, Intel Xeon).", "r²SCAN+rVV10 relaxation in our DFT code, with the learned potential PET-MAD choosing the steps, 15 runs (111 to 133 atoms): 33 to 186 s each on 16 vCPUs (AMD EPYC, Intel Xeon).", "r²SCAN+rVV10 single point in our DFT code, with a search for lower electronic states, 23 runs (111 to 133 atoms): 38 to 117 s each on 16 vCPUs (AMD EPYC, AMD EPYC 9R45, Intel Xeon).", "r²SCAN+rVV10 relaxation of a molecule in our DFT code, with the learned potential PET-MAD choosing the steps, 4 runs (10 to 22 atoms): 24 to 71 s each on 8 vCPUs (AMD EPYC, AMD EPYC 9755, Intel Xeon).", "r²SCAN+rVV10 single point of a molecule in our DFT code, with a search for lower electronic states, 4 runs (10 to 22 atoms): 23 to 62 s each on 8 vCPUs (AMD EPYC, AMD EPYC 9755, Intel Xeon).", "r²SCAN+rVV10 search for saddles and their ends in our DFT code, with the learned potential PET-MAD choosing the steps, 4 runs (133 atoms): 1,479 to 8,226 s each on 16 vCPUs (AMD EPYC, Intel Xeon).", "search for the lowest product with the learned potential PET-MAD and D3(BJ) (133 atoms): 431 s on 16 vCPUs (AMD EPYC).", "rev-vdW-DF2 single point in our DFT code, with a search for lower electronic states, 2 runs (111 to 123 atoms): 27 to 44 s each on 16 vCPUs (AMD EPYC).", "RPBE single point in our DFT code, with a search for lower electronic states, 2 runs (111 to 123 atoms): 18 to 19 s each on 16 vCPUs (AMD EPYC).", "HSE06-D3(BJ) single point in our DFT code, with a search for lower electronic states, 2 runs (111 to 123 atoms): 13 to 14 s each on one H200.", "ωB97M-V single point in our DFT code, with a search for lower electronic states, 2 runs (111 to 123 atoms): 20 to 22 s each on one H200.", "rev-vdW-DF2 single point of a molecule in our DFT code, with a search for lower electronic states, 3 runs (10 to 22 atoms): 28 to 30 s each on 8 vCPUs (AMD EPYC, Intel Xeon).", "RPBE single point of a molecule in our DFT code, with a search for lower electronic states, 3 runs (10 to 22 atoms): 11 to 19 s each on 8 vCPUs (AMD EPYC).", "HSE06-D3(BJ) single point of a molecule in our DFT code, with a search for lower electronic states (22 atoms): 15 s on one H200.", "ωB97M-V single point of a molecule in our DFT code, with a search for lower electronic states (22 atoms): 19 s on one H200.", "HSE06-D3(BJ) single point of a molecule in our DFT code, with a search for lower electronic states, 2 runs (10 atoms): 37 to 56 s each on 8 vCPUs (AMD EPYC, Intel Xeon).", "ωB97M-V single point of a molecule in our DFT code, with a search for lower electronic states, 2 runs (10 atoms): 88 s each on 8 vCPUs (AMD EPYC, Intel Xeon).", "rev-vdW-DF2 single points on 5 structures in our DFT code, with a search for lower electronic states (133 atoms): 265 s on 16 vCPUs (AMD EPYC).", "RPBE single points on 5 structures in our DFT code, with a search for lower electronic states (133 atoms): 105 s on 16 vCPUs (AMD EPYC).", "HSE06-D3(BJ) single points on 5 structures in our DFT code, with a search for lower electronic states (133 atoms): 65 s on one H200.", "ωB97M-V single points on 5 structures in our DFT code, with a search for lower electronic states (133 atoms): 97 s on one H200.", "r²SCAN+rVV10 force constants by finite differences in our DFT code, 10 runs (111 to 133 atoms): 174 to 992 s each on 16 vCPUs (AMD EPYC, AMD EPYC 9755, Intel Xeon).", "r²SCAN+rVV10 force constants by finite differences in our DFT code, 3 runs (10 to 22 atoms): 128 to 278 s each on 8 vCPUs (AMD EPYC, Intel Xeon).", "rev-vdW-DF2 single points on 4 structures in our DFT code, with a search for lower electronic states (133 atoms): 237 s on 16 vCPUs (Intel Xeon 6975P-C).", "RPBE single points on 4 structures in our DFT code, with a search for lower electronic states (133 atoms): 162 s on 16 vCPUs (AMD EPYC 9755).", "HSE06-D3(BJ) single points on 4 structures in our DFT code, with a search for lower electronic states (133 atoms): 1,213 s on 16 vCPUs (Intel Xeon).", "ωB97M-V single points on 4 structures in our DFT code, with a search for lower electronic states (133 atoms): 1,504 s on 16 vCPUs (AMD EPYC)."]}